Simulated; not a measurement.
{"formula": "LiReO2F4", "space_group": "P-42_1m", "property": "piezoelectric response", "method": {"name": "r²SCAN+rVV10, from the Berry phases and stresses of strained cells, the Born charges and the vibrations at Γ, at 0 K, with the response to a field in r²SCAN", "program": "dft", "known_error": "In our tests of r²SCAN on three crystals like wurtzite, d₃₃ was 2 to 20% from the measured one, and a soft crystal's coefficients, or those whose electrons' and atoms' parts largely cancel, can be much further off."}, "notes": ["The values leave out spin–orbit coupling.", "The remaining notes are on the crystal's structure and ground state.", "The gap of a halide in r²SCAN+rVV10 is typically 25 to 35% too narrow, by our tests.", "With spin–orbit coupling a gap in r²SCAN+rVV10 is usually too narrow, so it needn't be nearer the real one than the gap without."], "caution": "Some of these results are doubtful; see the notes after them.", "values": {"largest_longitudinal_e_C_per_m2": null, "largest_longitudinal_d_pC_per_N": null, "largest_shear_d_pC_per_N": null, "size_of_hydrostatic_d_pC_per_N": null, "largest_longitudinal_g_mV_m_per_N": null, "largest_thickness_coupling_k2_percent": null, "largest_shear_thickness_coupling_k2_percent": null, "largest_clamped_film_e31f_C_per_m2": null, "largest_harvesting_figure_GPa": null, "e_C_per_m2": null, "d_pC_per_N": null}, "structure": {"cell": {"a": 4.644, "c": 8.763}, "sites": [["Li", "2c", 0, 0.5, 0.0801], ["Re", "2c", 0, 0.5, 0.7219], ["O", "4e", 0.2, 0.7, 0.6023], ["F", "4e", 0.1885, 0.6885, 0.9047], ["F", "4e", 0.2195, 0.7195, 0.2402]], "relaxed_in": "r²SCAN+rVV10", "starting_structure": "a measured one from the Crystallography Open Database"}, "ground_state": {"method": "r²SCAN+rVV10", "program": "dft", "energy_above_hull_meV_per_atom": 0, "magnetic_order": "none"}, "notes_on_the_results": {"notes": ["No reliable coefficients were found. The lowest vibration at Γ has a frequency of 28i cm⁻¹, which is within its error of zero, so the calculation can't tell whether the crystal would distort. That vibration's kinetic energy is 69% F and 31% O."]}, "run_times": {"this_property": ["r²SCAN+rVV10 finite-difference Γ-point phonons with their ground state (16 atoms, 75 k-points): 52 s on 16 vCPUs (AMD EPYC).", "r²SCAN DFPT permittivity and Born charges with their ground state (16 atoms, 75 k-points, further k-points of its own for the field's response): 13 s on 16 vCPUs (AMD EPYC).", "Together these used 17 vCPU-minutes."]}}